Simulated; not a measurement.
{"formula": "FeAlW2O8", "space_group": "P-1", "property": "effective masses", "method": {"name": "r²SCAN+U without spin–orbit coupling or phonons, as the bare bands' conductivity masses, averaged over each edge's carriers at 300 K", "program": "The DFT code and BoltzTraP2 26.3.1"}, "notes": ["A carrier's mass is the harmonic mean over directions.", "The distance to the next band is the least at one k-point, among the states within 0.1 eV of the edge.", "Spin–orbit coupling on its heavy atoms can change the masses markedly.", "The moments are held in their order, which a real crystal may have lost at 300 K. Another order, even of nearly the same energy, can halve or double a heavy mass.", "Values are capped at 50 mₑ. A heavier mass is only rough, and the interpolation's noise can make it far too light.", "These masses can depend strongly on the U, and with the same U two codes differed by a quarter in one of our tests. Real carriers in such a crystal may hop as small polarons, which are left out.", "The remaining notes are on the crystal's structure and ground state.", "The gap in r²SCAN+U may be too narrow, but a U on Mo or W can also open a gap in a crystal that is really a metal.", "The magnetic orders were compared without spin–orbit coupling, which is strong on W, and can change which is lowest.", "r²SCAN+U can choose the wrong magnetic order, or give one to a crystal that really has none.", "With a U, an order of the d orbitals can distort a crystal far more than it really does."], "caution": "Some of these results are doubtful; see the notes after them.", "structure": {"cell": {"a": 5.024, "b": 5.481, "c": 9.075, "alpha": 89.91, "beta": 89.42, "gamma": 88.92}, "sites": [["Fe", "2i", 0.2389, 0.3471, 0.249], ["Al", "2i", 0.2458, 0.3412, 0.7486], ["W", "2i", 0.2553, 0.8311, 0.4993], ["W", "2i", 0.2577, 0.8322, 0.0006], ["O", "2i", 0.0719, 0.6328, 0.1409], ["O", "2i", 0.088, 0.1213, 0.1088], ["O", "2i", 0.0944, 0.1162, 0.6129], ["O", "2i", 0.0965, 0.6059, 0.636], ["O", "2i", 0.3978, 0.6137, 0.8667], ["O", "2i", 0.4163, 0.1227, 0.8806], ["O", "2i", 0.4225, 0.1235, 0.3857], ["O", "2i", 0.4272, 0.6376, 0.3613]], "relaxed_in": "r²SCAN+U (U = 2.5 eV on Fe and 3 eV on W)", "starting_structure": "a calculated one from the Materials Project"}, "values": {"electron_mass_mₑ": 28, "electron_masses_by_direction_mₑ": {"at 13° from [11−1]": 18, "at 27° from [1−11]": 25, "at 28° from [011]": "over 50"}, "electron_density_of_states_mass_mₑ": 18, "effective_density_of_conduction_states_at_300_K_per_cm3": 1.9e+21, "distance_to_the_next_conduction_band_of_its_spin_eV": 0.0, "hole_mass_mₑ": 14, "hole_masses_by_direction_mₑ": {"at 14° from the normal to the bc plane": 6.6, "at 12° from [11−1]": 20, "at 23° from [011]": "over 50"}, "hole_density_of_states_mass_mₑ": 14, "effective_density_of_valence_states_at_300_K_per_cm3": 1.3e+21, "distance_to_the_next_valence_band_of_its_spin_eV": 0.0}, "ground_state": {"method": "r²SCAN+U", "program": "dft", "energy_above_hull_meV_per_atom": 74, "magnetic_order": "antiferromagnetic"}, "notes_on_the_results": {"notes": ["Electrons: 17.7 mₑ at 13° from [11−1], 25.0 at 27° from [1−11] and 90 at 28° from [011], with a harmonic mean of 27.9. Their density-of-states mass, with all bands and valleys, is 18.0 mₑ. At the edge's own wavevector, the next band of its spin lies 0.04 eV higher. Among the states within 0.1 eV of the edge, that vertical distance falls to zero.", "Holes: 6.56 mₑ at 14° from the normal to the bc plane, 19.6 at 12° from [11−1] and 160 at 23° from [011], with a harmonic mean of 14.3. Their density-of-states mass, with all bands and valleys, is 13.6 mₑ. At the edge's own wavevector, the next band of its spin lies 0.03 eV lower. Among the states within 0.1 eV of the edge, that vertical distance falls to zero.", "HSE06 puts a band edge in another valley, so the masses may differ from these.", "The magnetic cell is twice as large as the crystal's primitive cell. That folds the bands, so the next band can be the same one, brought from another wavevector.", "The remaining notes are on the crystal's structure and ground state.", "The crystal's relaxation began in space group P2/c with 24 atoms in the primitive cell, and didn't keep that symmetry.", "A U works against bonds between atoms of Mo or W, and favours moments in their place. In this crystal, atoms of Mo or W have moments, and their polyhedra share edges or faces. Not all such neighbours really bond. But if these do, their moments, their couplings and the gap may be false, and a form with shorter bonds may be more stable. An oxide may also seem much more stable than it is: of 36 with such moments, the U lowered the energy above the hull in 28, and by over 100 meV per atom in 11."], "on_the_method": {"known_error": "We have no test on magnets or on bands as narrow as its electrons' and holes', whose masses depend strongly on the functional and the U, and whose real carriers often hop as small polarons."}}, "run_times": {"this_property": ["r²SCAN+U single point with band energies, 6 runs (48 atoms, 96 k-points, spin-polarised): from 53 s (bands at 2 k-points) to 4.9 min (bands at 320 k-points) on 16 vCPUs (AMD EPYC), summing to 16 min.", "BoltzTraP2, band interpolation and Boltzmann transport (48 atoms, 22 bands, 333 irreducible k-points): 8 s on 4 vCPUs (Intel Xeon).", "Together these used 4.4 vCPU-hours."]}}